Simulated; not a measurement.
{"formula": "YbBe2AsP", "space_group": "P3m1", "property": "relaxed structure and formation energy", "method": {"name": "r²SCAN", "program": "dft", "known_error": "On compounds other than oxides and halides in our tests, it missed measured formation enthalpies by 0.06 eV per atom and volumes by 1.6% on average. Its competing phases and elements may have used any of our builds. Put on one zero, their energies agreed within 0.13 meV per atom in nine of ten, but about one magnetic run in fifty ended in another state."}, "notes": ["A learned potential took the relaxation's first steps, and DFT finished it. No distortion of lower symmetry was looked for, except any that an order of spins or orbitals brings, so the crystal may be unstable against one.", "The hull is built from a list of measured and predicted phases of these elements, in the same method. Most of those were relaxed by a learned potential and then loosely by DFT, which in a few left the potential's cell as it was.", "A label such as Be1 counts that element's sites, in the structure's order.", "Our list of phases has no other structure of this formula, so none was compared.", "r²SCAN binds trivalent Yb too weakly, by about 0.6 eV for each Yb atom beyond its usual error, and divalent YbCl₂ by 0.4, in our tests against measurement."], "caution": "Some of these results are doubtful; see the notes after them.", "values": {"formation_energy_eV_per_atom": -0.824, "energy_above_hull_meV_per_atom": 5, "cohesive_energy_eV_per_atom": 4.0, "band_gap_eV": 0.0, "states_at_fermi_level_per_eV_per_atom": 0.24, "unenhanced_sommerfeld_coefficient_mJ_per_K2_per_mol_of_atoms": 0.57, "density_g_per_cm3": 6.04, "volume_Å3_per_atom": 16.32, "magnetic_order": "none", "formation_energy_with_spin_orbit_eV_per_atom": -0.821, "band_gap_with_spin_orbit_eV": 0.0, "states_at_fermi_level_with_spin_orbit_per_eV_per_atom": null, "dimensions_of_bonding": 3, "is_polar": true, "nearest_neighbours_Å": {"Be–P": 2.23, "Be–As": 2.29, "Yb–P": 2.82}, "neighbours": {"Yb": "3 P at 2.82 Å, 3 As at 2.88 Å and 3 Be at 3.20 Å [YbP₃As₃ octahedron, angles 83 to 96°]", "Be1": "3 P at 2.26 Å, 1 As at 2.33 Å, 3 Be at 2.76 Å and 3 Yb at 3.20 Å [BeP₃As tetrahedron, angles 104 to 114°]", "Be2": "1 P at 2.23 Å and 3 As at 2.29 Å [BePAs₃ tetrahedron]", "As": "4 Be (3 at 2.29 and 1 at 2.33 Å) and 3 Yb at 2.88 Å", "P": "4 Be (1 at 2.23 and 3 at 2.26 Å) and 3 Yb at 2.82 Å"}, "shortest_distances_of_other_pairs_Å": {"Yb–Yb": 3.8}, "lowest_mixture_of_other_formulas": [{"formula": "YbBe2As2", "space_group": "P-3m1", "share_of_atoms": 0.5, "formation_energy_eV_per_atom": -0.762, "structure_is_by_analogy": true}, {"formula": "YbBe2P2", "space_group": "P-3m1", "share_of_atoms": 0.5, "formation_energy_eV_per_atom": -0.896, "structure_is_by_analogy": true}], "energy_above_that_mixture_meV_per_atom": 5}, "structure": {"cell": {"a": 3.799, "c": 6.527}, "sites": [["Yb", "1a", 0, 0, 0], ["Be", "1b", "1/3", "2/3", 0.3567], ["Be", "1c", "2/3", "1/3", 0.6129], ["As", "1b", "1/3", "2/3", 0.7142], ["P", "1c", "2/3", "1/3", 0.2712]], "relaxed_in": "r²SCAN", "before_relaxation": {"source": "a calculated one from the Open Quantum Materials Database", "space_group": "P3m1", "cell": {"a": 3.802, "c": 6.678}, "sites": [["Yb", "1a", 0, 0, 0], ["Be", "1b", "1/3", "2/3", 0.3636], ["Be", "1c", "2/3", "1/3", 0.6122], ["As", "1b", "1/3", "2/3", 0.7142], ["P", "1c", "2/3", "1/3", 0.2767]]}}, "notes_on_the_results": {"notes": ["The values with spin–orbit coupling rest on a further run, with no atom moved. All the others leave it out. The states vary steeply with energy near the Fermi level, so their average can be far from the density at that level itself.", "The states at the Fermi level are averaged over about 0.1 eV. Its bands overlap so little that this average may be what gives it most of them, so they and the Sommerfeld coefficient are only rough.", "Through its 3 As and 3 P, Yb shares edges with 6 Yb and 6 Be, and corners with 12 Be. Through its 1 As and 3 P, Be1 shares edges with 3 Yb and 3 Be, and corners with 6 Yb and 6 Be (Be–P–Be 114°). Through its 3 As and 1 P, Be2 shares edges with 3 Yb and 3 Be, and corners with 6 Yb and 6 Be (Be–As–Be 112°).", "The formation energy is relative to fcc Yb, hcp Be, black As (not its usual form) and black P (measured enthalpies usually start from red P or else from white P, which lies higher).", "No moments survive from a start with parallel spins.", "It has no gap, as the valence and conduction bands overlap, by at least 0.20 eV. r²SCAN puts ytterbium's filled 4f states too high, which often closes a gap. In that functional the crystal's electrons nearly fill whole bands, so the real one may well be a semiconductor.", "With spin–orbit coupling it has no gap, as the valence and conduction bands overlap by at least 0.24 eV. Without it there is none, as they overlap by at least 0.20 eV. The two overlaps come from different k-points, so a change in them needn't all be the coupling's."]}, "run_times": {"relaxation_and_ground_state": ["The learned potential PET-MAD, first guess at the structure, which DFT may not use (5 atoms): 15 s on 4 vCPUs (AMD EPYC).", "r²SCAN single point, 3 runs (5 atoms): from 7 s (450 k-points, light settings) to 18 s (144 k-points, spin-polarised) on 4 vCPUs (Intel Xeon), summing to 41 s.", "r²SCAN relaxation (5 atoms, 576 k-points, 6 steps): 18 s on 4 vCPUs (Intel Xeon).", "r²SCAN single point (5 atoms, 450 k-points, spin-polarised, light settings): 21 s on 4 vCPUs (Intel Xeon).", "r²SCAN single point with band energies, 3 runs (5 atoms, 648 k-points): from 11 s (bands at 15 k-points) to 22 s (bands at 320 k-points) on 4 vCPUs (Intel Xeon), summing to 46 s.", "r²SCAN single point with band energies (5 atoms, 648 k-points, bands at 1,118 k-points): 14 s on 16 vCPUs (Intel Xeon).", "r²SCAN single point with density of states (5 atoms, 288 k-points, 2,304-point k-mesh for the density of states): 12 s on 4 vCPUs (Intel Xeon).", "r²SCAN+SOC single point with density of states (5 atoms, 288 k-points, 2,304-point k-mesh for the density of states): 17 s on 16 vCPUs (Intel Xeon).", "r²SCAN+SOC single point with band energies (5 atoms, 288 k-points, bands at 10 k-points): 25 s on 4 vCPUs (Intel Xeon).", "Together these used 20 vCPU-minutes."]}}